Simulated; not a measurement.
{"formula": "Y2PdSn2", "space_group": "C2/m", "property": "relaxed structure and formation energy", "method": {"name": "r²SCAN", "program": "dft", "known_error": "On alloys and other crystals with few anions or none in our tests, it missed measured formation enthalpies by 0.05 eV per atom and volumes by 1.5% on average. Its competing phases and elements may have used any of our builds. Put on one zero, their energies agreed within 0.13 meV per atom in nine of ten, but about one magnetic run in fifty ended in another state."}, "notes": ["A learned potential took the relaxation's first steps, and DFT finished it. No distortion of lower symmetry was looked for, except any that an order of spins or orbitals brings, so the crystal may be unstable against one.", "The values with spin–orbit coupling rest on a further run, with no atom moved and the spins started along c. All the others leave it out.", "The hull is built from a list of measured and predicted phases of these elements, in the same method. Most of those were relaxed by a learned potential and then loosely by DFT, which in a few left the potential's cell as it was.", "In our tests the cohesive energies of 22 transition metals missed by 0.4 eV per atom on average, and a compound carries its elements' errors in proportion.", "The states at the Fermi level are averaged over about 0.1 eV.", "A label such as Y1 counts that element's sites, in the structure's order.", "The formation energy is relative to hcp Y (ferromagnetic in r²SCAN, unlike the real metal; the moments lower that metal by about 40 meV per Y atom), fcc Pd (ferromagnetic in r²SCAN, unlike the real metal; the moments lower that metal by about 10 meV per Pd atom) and grey Sn.", "Our list of phases has no other structure of this formula, so none was compared.", "r²SCAN puts grey tin, the reference for Sn, about 0.1 eV per atom too far below white tin, the metal (against the real difference in Mehl et al., arXiv:2010.07168). So a metal's formation energy can be about 0.1 eV too high for each Sn atom, as our fit to measured intermetallics also finds, with a wide scatter. That changes its energy above the hull only where elemental Sn is a competing phase."], "caution": "Some of these results are doubtful; see the notes after them.", "structure": {"cell": {"a": 11.028, "b": 4.553, "c": 10.869, "beta": 116.68}, "sites": [["Y", "4i", 0.0075, 0, 0.3309], ["Y", "4i", 0.1819, 0, 0.1093], ["Pd", "4i", 0.2806, 0, 0.6591], ["Sn", "4i", 0.351, 0, 0.4366], ["Sn", "4i", 0.4708, 0, 0.1195]], "relaxed_in": "r²SCAN", "before_relaxation": {"source": "a calculated one from the Alexandria database", "space_group": "C2/m", "cell": {"a": 11.079, "b": 4.55, "c": 10.898, "beta": 116.26}, "sites": [["Y", "4i", 0.0066, 0, 0.3311], ["Y", "4i", 0.181, 0, 0.1119], ["Pd", "4i", 0.2853, 0, 0.6632], ["Sn", "4i", 0.3501, 0, 0.4359], ["Sn", "4i", 0.4656, 0, 0.1173]]}}, "values": {"formation_energy_eV_per_atom": -0.914, "energy_above_hull_meV_per_atom": 21, "cohesive_energy_eV_per_atom": 4.69, "band_gap_eV": 0.0, "states_at_fermi_level_per_eV_per_atom": 0.55, "unenhanced_sommerfeld_coefficient_mJ_per_K2_per_mol_of_atoms": 1.29, "density_g_per_cm3": 7.11, "volume_Å3_per_atom": 24.38, "magnetic_order": "ferromagnetic", "kind_of_order_is_decided_in_this_method": true, "net_moment_μB_per_formula_unit": 0.5, "formation_energy_with_spin_orbit_eV_per_atom": -0.914, "band_gap_with_spin_orbit_eV": 0.0, "states_at_fermi_level_with_spin_orbit_per_eV_per_atom": 0.54, "dimensions_of_bonding": 3, "is_polar": false, "nearest_neighbours_Å": {"Pd–Sn": 2.65, "Y–Sn": 3.13}, "neighbours": {"Y1": "7 Sn at 3.13 to 3.43 Å, 4 Pd (3 at 3.23 and 1 at 3.48 Å) and 2 Y at 3.70 and 3.75 Å", "Y2": "6 Sn at 3.14 to 3.29 Å, 2 Pd at 3.28 Å and 2 Y at 3.63 and 3.70 Å", "Pd": "4 Sn (2 at 2.65, 1 at 2.72 and 1 at 2.85 Å) and 6 Y (3 at 3.23, 2 at 3.28 and 1 at 3.48 Å)", "Sn1": "3 Pd (2 at 2.65 and 1 at 2.85 Å), 1 Sn at 2.94 Å and 6 Y at 3.19 to 3.43 Å", "Sn2": "1 Pd at 2.72 Å, 1 Sn at 2.94 Å and 7 Y at 3.13 to 3.29 Å"}, "shortest_distances_of_other_pairs_Å": {"Pd–Pd": 3.94}, "lowest_mixture_of_other_formulas": [{"formula": "YPdSn", "space_group": "Pnma", "share_of_atoms": 0.6, "formation_energy_eV_per_atom": -0.989, "structure_is_from": "the Materials Project"}, {"formula": "YSn", "space_group": "Cmcm", "share_of_atoms": 0.4, "formation_energy_eV_per_atom": -0.853, "structure_is_by_analogy": true}], "energy_above_that_mixture_meV_per_atom": 21}, "notes_on_the_results": {"notes": ["The relaxed crystal is itself among the listed phases, one from Alexandria.", "DFT often gives a metal weak moments that the real one lacks, so this one's may not be real."]}, "run_times": {"relaxation_and_ground_state": ["The learned potential PET-MAD, first guess at the structure, which DFT may not use (10 atoms): 18 s on 4 vCPUs (Intel Xeon).", "r²SCAN single point, 2 runs (10 atoms): 12 s (128 k-points, light settings) and 25 s (50 k-points, spin-polarised) on 4 vCPUs (AMD EPYC).", "r²SCAN single point, 18 runs: from 10 s (10 atoms, 128 k-points, spin-polarised, light settings) to 2.8 min (40 atoms, 48 k-points, spin-polarised, light settings) on 16 vCPUs, summing to 15 min.", "r²SCAN relaxation, 2 runs (10 atoms, 192 k-points): 20 s (6 steps) and 93 s (spin-polarised, 7 steps) on 16 vCPUs (AMD EPYC).", "r²SCAN single point with band energies (10 atoms, 450 k-points, bands at 278 k-points, spin-polarised): 51 s on 16 vCPUs (AMD EPYC).", "r²SCAN single point with density of states (10 atoms, 100 k-points, 800-point k-mesh for the density of states, spin-polarised): 22 s on 16 vCPUs (AMD EPYC).", "r²SCAN+SOC single point with density of states (10 atoms, 100 k-points, 800-point k-mesh for the density of states): 80 s on 16 vCPUs (AMD EPYC).", "Together these used 5.3 vCPU-hours."]}}